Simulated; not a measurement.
{"formula": "Ti2SnO6", "space_group": "P-31m", "property": "point defect", "of": {"defect": "N on O's site"}, "method": {"name": "HSE06 supercell at one k-point, with the atoms held where r²SCAN left them after a search in PBEsol, and corrected for its size", "program": "VASP 6.6.1, with our DFT code for the band gap and the permittivities, and pydefect 0.10.1 for the correction", "known_error": "Only two deep acceptors' levels were checked, which were 0.06 and 0.13 eV deeper than measured."}, "notes": ["Charges from +3 to −1 were calculated, in a supercell of 72 atoms whose images lie 10.0 Å apart. There, at one mean-value k-point, away from Γ, VASP relaxed 15 defect structures with PBEsol, and then, with r²SCAN, the best at each charge that the defect held. A relaxation stops, often at its first step in the second functional, once it is predicted to gain under 4 meV more in the first or 8 meV in the second, and that gain is counted. One that runs out of steps may have up to 50 meV left. The size correction (after Kumagai and Oba) uses a static permittivity of 18 to 58 by axis.", "Only the nearest neighbours are listed, so longer bonds may be left out.", "In such a compound of Ti, HSE06's gap may be too wide as well as too narrow, and the levels' depths err with it.", "The remaining notes are on the crystal's structure and ground state.", "The gap in r²SCAN is typically 20 to 30% too narrow, by our tests."], "caution": "Some of these results are doubtful; see the notes after them.", "values": {"host_band_gap_eV": 3.47, "stable_charges": null, "transition_levels": [{"charges": "+3/+2", "above_valence_band_eV": 1.2, "below_conduction_band_eV": 2.27}, {"charges": "+2/-1", "above_valence_band_eV": null, "below_conduction_band_eV": null}]}, "structure": {"cell": {"a": 5.012, "c": 4.449}, "sites": [["Ti", "2c", "1/3", "2/3", 0], ["Sn", "1b", 0, 0, 0.5], ["O", "6k", 0.3435, 0, 0.2356]], "relaxed_in": "r²SCAN", "starting_structure": "a calculated one from the Alexandria database"}, "ground_state": {"method": "r²SCAN", "program": "our DFT code", "energy_above_hull_meV_per_atom": 45, "magnetic_order": "none"}, "notes_on_the_results": {"notes": ["VASP then ran HSE06 on five of the defect's structures and on the perfect cell, with the atoms held. Those are the states that were stable in r²SCAN or might become so, and the hybrid hasn't tested any other charge. The valence-band top is the perfect cell's highest level, moved by r²SCAN's step from its k-point to the true top, and the gap of 3.5 eV is HSE06's by our DFT code. These values leave out spin–orbit coupling, which hardly changes the ground state's gap.", "The study in r²SCAN has these doubts. The closed shell at a charge of +1 came out unstable beside a stable open one, from whose structure it wasn't started. So a lower form or spin of it may have been missed, and its energy and levels aren't settled. That charge may be the lowest in mid-gap, so the energy there isn't settled. The hybrid ran only on its structures, so a level beside a charge of +1 isn't settled here either.", "As the Fermi level rises through the gap, the defect's charge seems to go from +3 to +2, then −1. (+3/+2) lies 1.20 eV above the valence-band top and 2.27 eV below the conduction-band bottom. (+2/−1) isn't settled, and came out 2.01 eV above the valence-band top and 1.46 eV below the conduction-band bottom. It takes more than one electron at once (negative U), and there the charge +1 lies 0.12 eV higher and 0 lies 0.12 eV higher.", "Counting from the valence-band top, the study from r²SCAN's energies, in the same gap, has (+3/+2) at 1.09 eV; (+2/−1) at 1.90 eV. Not all of that study's levels are settled.", "At a charge of −1, it has 2 Ti at 1.87 Å and 1 Sn at 2.07 Å, where O had 2 Ti at 1.95 Å and 1 Sn at 2.09 Å. At a charge of +2, with one unpaired electron and 60% of the atoms' spin on one N, it has 1 O at 1.33 Å and 1 Sn at 2.24 Å, where O had 2 Ti at 1.95 Å and 1 Sn at 2.09 Å (of which 2 Ti are now 2.38 Å away), and lies 0.7 Å off the site, and one O atom has moved 0.8 Å towards the defect's site. At a charge of +3, it has 1 O at 1.23 Å and 1 Sn at 2.28 Å, where O had 2 Ti at 1.95 Å and 1 Sn at 2.09 Å (of which 2 Ti are now 2.51 Å away), and lies 0.7 Å off the site, and one O atom has moved 0.9 Å towards the defect's site.", "At a charge of +3, HSE06 leaves a force of 1.3 eV/Å, net of any in the perfect cell, on an atom, so that state might gain up to some tenths of an eV by relaxing."]}, "run_times": {"this_property": ["Our DFT code, r²SCAN single point (9 atoms, 5×5×5 k-mesh): 5 s on 4 vCPUs (Intel Xeon 6975P-C).", "Our DFT code, HSE06 single point with band energies (9 atoms, 5×5×5 k-mesh, bands at 5 k-points): 22 s on 16 vCPUs (AMD EPYC).", "Our DFT code, r²SCAN single point with band energies (9 atoms, 252 k-points, bands at 4 k-points): 5 s on 4 vCPUs (Intel Xeon 6975P-C).", "Our DFT code, r²SCAN DFPT Γ-point phonons, permittivity and Born charges with their ground state (9 atoms, 150 k-points, further k-points of its own for the field's response): 42 s on 4 vCPUs (Intel Xeon 6975P-C).", "pydefect, finite-size charge corrections, 20 runs: 2 to 3 s each on 4 vCPUs, summing to 52 s.", "Its runs, timed or not, include those on the perfect crystal, and the semilocal search for the defect's structures."]}}